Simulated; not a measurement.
{"formula": "ZrNb5C5", "space_group": "C2/m", "property": "electric field gradients and quadrupole couplings", "method": {"name": "r²SCAN", "program": "dft", "known_error": "In our tests on 74 crystals, 83 quadrupole couplings of various elements lay typically 10% from the measured ones, and within 25% four times in five, though small ones can be far off."}, "notes": ["The gradients are for atoms at rest. Vzz is the tensor's principal value of largest size. A coupling is the size of eQVzz/h, for the isotope's tabulated quadrupole moment Q (Stone, IAEA, INDC(NDS)-0833, 2021). A site's number counts its element's sites in the structure's order."], "caution": "Some of these results are doubtful; see the notes after them.", "structure": {"cell": {"a": 10.04, "b": 4.536, "c": 6.342, "beta": 108.6}, "sites": [["Zr", "2a", 0, 0, 0], ["Nb", "2c", 0, 0, 0.5], ["Nb", "4i", 0.3256, 0, 0.6682], ["Nb", "4i", 0.3288, 0, 0.1599], ["C", "2b", 0, 0.5, 0], ["C", "4i", 0.1682, 0, 0.34], ["C", "4i", 0.1708, 0, 0.8312]], "relaxed_in": "r²SCAN", "starting_structure": "a calculated one from the Alexandria database"}, "values": {"sites": {"Zr": {"Vzz_1e21_V_per_m2": 1.34, "asymmetry": 0.29, "isotope": "91Zr", "quadrupole_coupling_size_MHz": 5.7, "highest_NQR_line_MHz": 1.68}, "Nb1": {"Vzz_1e21_V_per_m2": 11.1, "asymmetry": 0.44, "Vzz_axis": "along b", "isotope": "93Nb", "quadrupole_coupling_size_MHz": 86.1, "highest_NQR_line_MHz": 14.1}, "Nb2": {"Vzz_1e21_V_per_m2": -4.16, "asymmetry": 0.51, "Vzz_axis": "towards a neighbouring C", "isotope": "93Nb", "quadrupole_coupling_size_MHz": 32.2, "highest_NQR_line_MHz": 5.25}, "Nb3": {"Vzz_1e21_V_per_m2": 4.57, "asymmetry": 0.49, "Vzz_axis": "towards a neighbouring C", "isotope": "93Nb", "quadrupole_coupling_size_MHz": 35.4, "highest_NQR_line_MHz": 5.78}, "C1": {"Vzz_1e21_V_per_m2": -0.34, "asymmetry": 0.68}, "C2": {"Vzz_1e21_V_per_m2": 0.42, "asymmetry": 0.49}, "C3": {"Vzz_1e21_V_per_m2": 0.34, "asymmetry": 0.32}}}, "ground_state": {"method": "r²SCAN", "program": "dft", "energy_above_hull_meV_per_atom": 48, "magnetic_order": "none"}, "notes_on_the_results": {"notes": ["By Löwdin's projections, Nb1's d orbitals hold 4.05 electrons, and dxy + dx²−y² − (dxz + dyz)/2 − dz² is −0.28, with z along the axis of Vzz; Nb2's d orbitals hold 3.95 electrons, and dxy + dx²−y² − (dxz + dyz)/2 − dz² is +0.06, with z along the axis of Vzz; Nb3's d orbitals hold 3.99 electrons, and dxy + dx²−y² − (dxz + dyz)/2 − dz² is −0.11, with z along the axis of Vzz. These counts move charge from anions to cations, so they compare only between sites with like neighbours, and to about 0.03 electron. A positive imbalance makes Vzz more positive, but uneven p orbitals, which aren't counted, often outweigh it.", "At Zr, C1, C2 and C3, a coarser mesh of k-points may change the gradient by up to a quarter, or by 0.04 × 10²¹ V/m² where it is small."]}, "run_times": {"this_property": ["r²SCAN single point with electric field gradients, 2 runs (11 atoms): 7 s (672 k-points) and 17 s (1,470 k-points) on 16 vCPUs (AMD EPYC).", "r²SCAN single point (11 atoms, 672 k-points): 11 s on 16 vCPUs (AMD EPYC).", "Together these used 9.3 vCPU-minutes."]}}